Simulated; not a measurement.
{"material": "Ag(111) on Li₂CO₃(001) (zabuyelite structure)", "family": "metal films on oxides and halides", "design": {"metal": "Ag(111)", "substrate": "Li2CO3(001)"}, "interface": "Ag(111) on Li₂CO₃(001) (zabuyelite structure)", "metal_structure": "fcc", "model": "A clean film on a clean face, at 0 K. It is strained to a common cell with at least six of its atoms to a layer, and never to a smaller one or a multiple of that, even where the two lattices match, so it usually meets the face at many different sites. The work of adhesion is the work to part them, or twice the metal's surface energy if that is less. The contact angle follows from it by the Young–Dupré equation.", "method": "r²SCAN+rVV10 with PAW at 450 eV, in the DFT code. The learned potential PET-MAD searched for the face's reconstruction and the film's placing, and DFT relaxed the lowest that it found, with the ceramic's lower half held and the film's outer layers rigid. There is no dipole correction. Each material's crystal and surface energy, and an insulator's band edges, were calculated once beforehand, and aren't among this design's timed runs.", "check_against_measurements": {"summary": "The work of adhesion was compared with published wetting, mostly read at second hand (Harding 1970, Ogino 1973, Li 1992, Gladkikh 2015, and others). Nearly all is of liquid drops, whose works were divided by 0.78, the median ratio of the liquids' measured tensions to the calculated surface energies. On 46 pairs, changes were 0.73 J/m² off, against 0.84 for predicting none, but changes of substrate alone were no better than predicting none, and Fe, Co and Ni on silica came out about 1 J/m² too low. So the least change is supported only for a change of metal. A single contact angle, fitted to all pairs, does better, at 0.60. Pairs that reacted in the laboratory were left out, though some are allowed here, such as Ti on MgO. The angle was not scored, and the height and the barrier are unchecked. Three pairs that were found later, on Y₂O₃ and BaTiO₃, were missed by 0.4 to 0.6 J/m², and leave those figures nearly as they are. Only 16 of the listed crystals were compared, so the rest are unchecked, as are films of Sb, Bi and compounds.", "properties": {"work of adhesion": {"bar": "missed, with an error in a change of 0.73 J/m² where at most 0.45 was allowed, and 73% of signs right where 80% were needed", "least_change_taken_as_resolved": "0.8 J/m²"}}, "failed": {"a work of adhesion's change between two substrates": "an error in a change of 0.68 J/m², against a bar of 0.45 and 0.60 for predicting no change"}}, "work_of_adhesion_J_per_m2": 0.41, "work_to_part_J_per_m2": 0.41, "work_to_part_before_sides_relax_J_per_m2": 0.42, "work_to_part_by_PET_MAD_J_per_m2": 0.19, "given_back_as_sides_relax_J_per_m2": {"film": 0.0, "ceramic": 0.01}, "contact_angle_degrees": 132, "metal_surface_energy_J_per_m2": 1.24, "ceramic_surface_energy_mean_of_both_faces_J_per_m2": 0.36, "first_layer_above_highest_ceramic_atom_angstrom": 2.78, "first_layer_to_nearest_ceramic_atom": {"Ag–Li": {"least_angstrom": 3.07, "mean_angstrom": 3.31, "film_atoms": 17, "film_atoms_near_the_least": 11, "near_means_within_angstrom": 0.35}, "Ag–O": {"least_angstrom": 2.87, "mean_angstrom": 3.22, "film_atoms": 17, "film_atoms_near_the_least": 8, "near_means_within_angstrom": 0.35}, "Ag–C": {"least_angstrom": 3.33, "mean_angstrom": 3.58, "film_atoms": 17, "film_atoms_near_the_least": 12, "near_means_within_angstrom": 0.35}}, "in_the_top_angstrom_of_a_cell_of_the_bare_face": "3 O, 2 Li and 1 C", "area_angstrom2": 123.6, "film_principal_strains": [0.0572, -0.0435], "angle_as_laid_between_film_shortest_in_plane_bond_and_face_shortest_repeat_degrees": 24.6, "k_mesh": [5, 1, 1], "electron_barrier_with_HSE06_edges_eV": 3.81, "ceramic_HSE06_gap_on_its_mesh_eV": 7.21, "barrier_range_over_the_middle_atoms_eV": 0.19, "barrier_definition": "The bulk's HSE06 conduction edge, lined up on the electrostatic potential at the slab's middle atoms, less the slab's r²SCAN+rVV10 Fermi level. The range is the span of those atoms' line-ups. That span is between single sites of a thin, relaxed slab, and isn't the mean's error. In 173 test designs the innermost atoms alone moved the mean by at most about 0.25 eV.", "bulk_HSE06_and_r2SCAN_edges_seconds_on_16_CPUs": 14, "crystals": ["Li₂CO₃ is indexed in C2/c, with a = 8.307 Å, b = 4.961 Å, c = 6.047 Å, β = 114.2°, as DFT relaxed it. It started from the Crystallography Open Database's entry 9009642, which PET-MAD relaxed first."], "structure_relaxed_by_PET_MAD": {"cell_angstrom": [[4.838, 0.0, 0.0], [-0.747, 25.555, 0.0], [0.0, 0.0, 29.737]], "elements": ["Li", "Li", "Li", "Li", "Li", "Li", "O", "O", "O", "O", "O", "O", "C", "C", "C", "C", "C", "C", "O", "O", "O", "O", "O", "O", "O", "O", "O", "O", "O", "O", "Li", "Li", "Li", "Li", "Li", "Li", "Li", "Li", "Li", "Li", "Li", "Li", "O", "O", "O", "O", "O", "O", "C", "C", "C", "C", "C", "C", "O", "O", "O", "O", "O", "O", "O", "O", "O", "O", "O", "O", "Li", "Li", "Li", "Li", "Li", "Li", "Li", "Li", "Li", "Li", "Li", "Li", "O", "O", "O", "O", "O", "O", "C", "C", "C", "C", "C", "C", "O", "O", "O", "O", "O", "O", "O", "O", "O", "O", "O", "O", "Li", "Li", "Li", "Li", "Li", "Li", "Li", "Li", "Li", "Li", "Li", "Li", "O", "O", "O", "O", "O", "O", "C", "C", "C", "C", "C", "C", "O", "O", "O", "O", "O", "O", "O", "O", "O", "O", "O", "O", "Li", "Li", "Li", "Li", "Li", "Li", "Ag", "Ag", "Ag", "Ag", "Ag", "Ag", "Ag", "Ag", "Ag", "Ag", "Ag", "Ag", "Ag", "Ag", "Ag", "Ag", "Ag", "Ag", "Ag", "Ag", "Ag", "Ag", "Ag", "Ag", "Ag", "Ag", "Ag", "Ag", "Ag", "Ag", "Ag", "Ag", "Ag", "Ag", "Ag", "Ag", "Ag", "Ag", "Ag", "Ag", "Ag", "Ag", "Ag", "Ag", "Ag", "Ag", "Ag", "Ag", "Ag", "Ag", "Ag", "Ag", "Ag", "Ag", "Ag", "Ag", "Ag", "Ag", "Ag", "Ag", "Ag", "Ag", "Ag", "Ag", "Ag", "Ag", "Ag", "Ag"], "positions_angstrom": [[2.68, 19.364, 5.521], [0.136, 23.623, 5.521], [2.929, 10.845, 5.521], [0.386, 15.104, 5.521], [3.178, 2.327, 5.521], [0.635, 6.586, 5.521], [2.004, 21.086, 5.5], [-0.54, 25.345, 5.5], [2.253, 12.568, 5.5], [-0.291, 16.827, 5.5], [2.502, 4.049, 5.5], [-0.042, 8.308, 5.5], [0.293, 17.936, 5.733], [2.587, 22.195, 5.733], [0.542, 9.418, 5.733], [2.836, 13.677, 5.733], [0.791, 0.899, 5.733], [3.085, 5.158, 5.733], [-0.348, 19.04, 5.687], [1.947, 23.3, 5.687], [-0.099, 10.522, 5.687], [2.196, 14.781, 5.687], [0.15, 2.003, 5.687], [2.445, 6.263, 5.687], [1.559, 17.946, 6.04], [3.854, 22.205, 6.04], [1.808, 9.427, 6.04], [4.102, 13.687, 6.04], [2.057, 0.909, 6.04], [4.352, 5.168, 6.04], [0.265, 20.748, 6.153], [2.56, 25.007, 6.153], [0.514, 12.229, 6.153], [2.809, 16.488, 6.153], [0.763, 3.711, 6.153], [3.058, 7.97, 6.153], [1.82, 18.108, 8.017], [4.115, 22.368, 8.017], [2.069, 9.59, 8.017], [4.364, 13.849, 8.017], [2.318, 1.071, 8.017], [4.613, 5.33, 8.017], [0.548, 20.928, 8.146], [2.843, 25.188, 8.146], [0.797, 12.41, 8.146], [3.092, 16.669, 8.146], [1.046, 3.892, 8.146], [3.341, 8.151, 8.146], [1.798, 20.916, 8.468], [4.093, 25.176, 8.468], [2.047, 12.398, 8.468], [4.342, 16.657, 8.468], [2.296, 3.88, 8.468], [4.591, 8.139, 8.468], [2.457, 19.825, 8.451], [-0.087, 24.085, 8.451], [2.706, 11.307, 8.451], [0.162, 15.566, 8.451], [2.955, 2.788, 8.451], [0.411, 7.048, 8.451], [0.086, 17.76, 8.811], [2.381, 22.019, 8.811], [0.335, 9.242, 8.811], [2.63, 13.501, 8.811], [0.584, 0.723, 8.811], [2.879, 4.982, 8.811], [4.258, 19.571, 8.936], [1.714, 23.83, 8.936], [4.507, 11.053, 8.936], [1.963, 15.312, 8.936], [4.756, 2.534, 8.936], [2.212, 6.793, 8.936], [0.44, 17.911, 10.76], [2.739, 22.174, 10.757], [0.67, 9.399, 10.772], [2.972, 13.654, 10.768], [0.937, 0.885, 10.759], [3.22, 5.146, 10.766], [-0.223, 19.725, 10.922], [2.067, 23.987, 10.909], [0.007, 11.219, 10.936], [2.314, 15.47, 10.934], [0.26, 2.699, 10.91], [2.546, 6.963, 10.925], [0.352, 20.826, 11.277], [2.643, 25.088, 11.264], [0.578, 12.317, 11.306], [2.887, 16.571, 11.296], [0.833, 3.798, 11.275], [3.117, 8.06, 11.299], [2.216, 17.655, 11.337], [-0.318, 21.91, 11.32], [2.444, 9.143, 11.356], [-0.093, 13.4, 11.356], [2.721, 0.617, 11.312], [0.162, 4.881, 11.33], [1.606, 20.824, 11.593], [3.897, 25.084, 11.575], [1.829, 12.317, 11.634], [4.138, 16.572, 11.621], [2.086, 3.795, 11.591], [4.368, 8.058, 11.624], [2.877, 19.381, 11.689], [0.33, 23.642, 11.665], [3.102, 10.871, 11.713], [0.573, 15.127, 11.71], [3.358, 2.351, 11.666], [0.804, 6.613, 11.694], [1.926, 21.003, 13.563], [-0.629, 25.244, 13.548], [2.125, 12.492, 13.623], [-0.386, 16.759, 13.601], [2.386, 3.942, 13.575], [-0.182, 8.212, 13.62], [3.183, 19.543, 13.711], [0.634, 23.792, 13.675], [3.376, 11.027, 13.744], [0.864, 15.293, 13.741], [3.649, 2.49, 13.677], [1.078, 6.753, 13.715], [-0.403, 19.555, 14.05], [1.888, 23.8, 14.003], [-0.212, 11.028, 14.08], [2.114, 15.298, 14.082], [0.066, 2.493, 13.998], [2.331, 6.754, 14.042], [0.23, 18.449, 14.162], [2.53, 22.698, 14.078], [0.423, 9.921, 14.148], [2.741, 14.188, 14.186], [0.716, 1.396, 14.027], [2.981, 5.657, 14.065], [0.191, 20.667, 14.254], [2.475, 24.91, 14.235], [0.381, 12.136, 14.331], [2.713, 16.407, 14.3], [0.647, 3.6, 14.269], [2.912, 7.861, 14.327], [2.052, 18.148, 14.275], [-0.492, 22.388, 14.198], [2.248, 9.602, 14.27], [-0.268, 13.887, 14.3], [2.527, 1.068, 14.164], [-0.042, 5.322, 14.213], [5.099, 12.417, 17.133], [2.588, 10.916, 17.187], [5.271, 15.41, 17.187], [2.768, 13.916, 17.147], [5.453, 18.415, 17.154], [2.943, 16.911, 17.13], [0.804, 21.429, 17.133], [3.121, 19.92, 17.184], [1.007, 24.45, 17.17], [3.328, 22.94, 17.169], [1.228, 27.467, 17.183], [3.538, 25.965, 17.145], [1.443, 30.484, 17.149], [3.752, 28.981, 17.161], [1.65, 33.486, 17.14], [3.967, 31.978, 17.189], [4.167, 34.982, 17.151], [1.957, 12.494, 19.519], [4.289, 10.994, 19.522], [2.154, 15.494, 19.521], [4.468, 13.98, 19.52], [2.337, 18.487, 19.516], [4.66, 16.996, 19.52], [2.534, 21.505, 19.524], [4.861, 20.002, 19.519], [2.74, 24.521, 19.521], [5.057, 23.007, 19.514], [2.946, 27.531, 19.518], [5.257, 26.021, 19.528], [3.141, 30.534, 19.53], [0.626, 29.041, 19.525], [3.341, 33.549, 19.523], [0.832, 32.048, 19.519], [1.017, 35.036, 19.524], [3.678, 12.55, 21.884], [1.161, 11.047, 21.884], [3.875, 15.557, 21.884], [1.358, 14.054, 21.884], [4.072, 18.563, 21.884], [1.554, 17.06, 21.884], [4.268, 21.57, 21.884], [1.751, 20.067, 21.884], [4.465, 24.576, 21.884], [1.948, 23.073, 21.884], [4.662, 27.583, 21.884], [2.144, 26.08, 21.884], [4.858, 30.59, 21.884], [2.341, 29.086, 21.884], [5.055, 33.596, 21.884], [2.538, 32.093, 21.884], [2.734, 35.099, 21.884], [5.291, 12.55, 24.237], [2.774, 11.047, 24.237], [5.488, 15.557, 24.237], [2.97, 14.054, 24.237], [5.684, 18.563, 24.237], [3.167, 17.06, 24.237], [1.043, 21.57, 24.237], [3.364, 20.067, 24.237], [1.24, 24.576, 24.237], [3.56, 23.073, 24.237], [1.436, 27.583, 24.237], [3.757, 26.08, 24.237], [1.633, 30.589, 24.237], [3.954, 29.086, 24.237], [1.83, 33.596, 24.237], [4.15, 32.093, 24.237], [4.347, 35.099, 24.237]]}, "structure_relaxed_by_DFT": {"cell_angstrom": [[4.838, 0.0, 0.0], [-0.747, 25.555, 0.0], [0.0, 0.0, 29.737]], "elements": ["Li", "Li", "Li", "Li", "Li", "Li", "O", "O", "O", "O", "O", "O", "C", "C", "C", "C", "C", "C", "O", "O", "O", "O", "O", "O", "O", "O", "O", "O", "O", "O", "Li", "Li", "Li", "Li", "Li", "Li", "Li", "Li", "Li", "Li", "Li", "Li", "O", "O", "O", "O", "O", "O", "C", "C", "C", "C", "C", "C", "O", "O", "O", "O", "O", "O", "O", "O", "O", "O", "O", "O", "Li", "Li", "Li", "Li", "Li", "Li", "Li", "Li", "Li", "Li", "Li", "Li", "O", "O", "O", "O", "O", "O", "C", "C", "C", "C", "C", "C", "O", "O", "O", "O", "O", "O", "O", "O", "O", "O", "O", "O", "Li", "Li", "Li", "Li", "Li", "Li", "Li", "Li", "Li", "Li", "Li", "Li", "O", "O", "O", "O", "O", "O", "C", "C", "C", "C", "C", "C", "O", "O", "O", "O", "O", "O", "O", "O", "O", "O", "O", "O", "Li", "Li", "Li", "Li", "Li", "Li", "Ag", "Ag", "Ag", "Ag", "Ag", "Ag", "Ag", "Ag", "Ag", "Ag", "Ag", "Ag", "Ag", "Ag", "Ag", "Ag", "Ag", "Ag", "Ag", "Ag", "Ag", "Ag", "Ag", "Ag", "Ag", "Ag", "Ag", "Ag", "Ag", "Ag", "Ag", "Ag", "Ag", "Ag", "Ag", "Ag", "Ag", "Ag", "Ag", "Ag", "Ag", "Ag", "Ag", "Ag", "Ag", "Ag", "Ag", "Ag", "Ag", "Ag", "Ag", "Ag", "Ag", "Ag", "Ag", "Ag", "Ag", "Ag", "Ag", "Ag", "Ag", "Ag", "Ag", "Ag", "Ag", "Ag", "Ag", "Ag"], "positions_angstrom": [[2.68, 19.364, 5.521], [0.136, 23.623, 5.521], [2.929, 10.845, 5.521], [0.386, 15.104, 5.521], [3.178, 2.327, 5.521], [0.635, 6.586, 5.521], [2.004, 21.086, 5.5], [-0.54, 25.345, 5.5], [2.253, 12.568, 5.5], [-0.291, 16.827, 5.5], [2.502, 4.049, 5.5], [-0.042, 8.308, 5.5], [0.293, 17.936, 5.733], [2.587, 22.195, 5.733], [0.542, 9.418, 5.733], [2.836, 13.677, 5.733], [0.791, 0.899, 5.733], [3.085, 5.158, 5.733], [-0.348, 19.04, 5.687], [1.947, 23.3, 5.687], [-0.099, 10.522, 5.687], [2.196, 14.781, 5.687], [0.15, 2.003, 5.687], [2.445, 6.263, 5.687], [1.559, 17.946, 6.04], [3.854, 22.205, 6.04], [1.808, 9.427, 6.04], [4.102, 13.687, 6.04], [2.057, 0.909, 6.04], [4.352, 5.168, 6.04], [0.265, 20.748, 6.153], [2.56, 25.007, 6.153], [0.514, 12.229, 6.153], [2.809, 16.488, 6.153], [0.763, 3.711, 6.153], [3.058, 7.97, 6.153], [1.82, 18.108, 8.017], [4.115, 22.368, 8.017], [2.069, 9.59, 8.017], [4.364, 13.849, 8.017], [2.318, 1.071, 8.017], [4.613, 5.33, 8.017], [0.548, 20.928, 8.146], [2.843, 25.188, 8.146], [0.797, 12.41, 8.146], [3.092, 16.669, 8.146], [1.046, 3.892, 8.146], [3.341, 8.151, 8.146], [1.798, 20.916, 8.468], [4.093, 25.176, 8.468], [2.047, 12.398, 8.468], [4.342, 16.657, 8.468], [2.296, 3.88, 8.468], [4.591, 8.139, 8.468], [2.457, 19.825, 8.451], [-0.087, 24.085, 8.451], [2.706, 11.307, 8.451], [0.162, 15.566, 8.451], [2.955, 2.788, 8.451], [0.411, 7.048, 8.451], [0.086, 17.76, 8.811], [2.381, 22.019, 8.811], [0.335, 9.242, 8.811], [2.63, 13.501, 8.811], [0.584, 0.723, 8.811], [2.879, 4.982, 8.811], [4.258, 19.571, 8.936], [1.714, 23.83, 8.936], [4.507, 11.053, 8.936], [1.963, 15.312, 8.936], [4.756, 2.534, 8.936], [2.212, 6.793, 8.936], [0.453, 17.908, 10.775], [2.752, 22.171, 10.767], [0.681, 9.396, 10.78], [2.985, 13.651, 10.78], [0.948, 0.88, 10.768], [3.23, 5.14, 10.774], [-0.21, 19.716, 10.909], [2.079, 23.978, 10.897], [0.018, 11.211, 10.926], [2.324, 15.464, 10.923], [0.27, 2.689, 10.897], [2.557, 6.952, 10.913], [0.372, 20.82, 11.25], [2.662, 25.082, 11.236], [0.598, 12.312, 11.279], [2.906, 16.566, 11.274], [0.85, 3.792, 11.245], [3.136, 8.054, 11.264], [2.246, 17.655, 11.297], [-0.286, 21.91, 11.263], [2.479, 9.145, 11.279], [-0.06, 13.403, 11.301], [2.751, 0.616, 11.25], [0.192, 4.882, 11.262], [1.623, 20.811, 11.574], [3.913, 25.07, 11.557], [1.848, 12.303, 11.61], [4.156, 16.557, 11.601], [2.1, 3.78, 11.572], [4.385, 8.044, 11.598], [2.897, 19.371, 11.718], [0.348, 23.628, 11.694], [3.119, 10.853, 11.744], [0.592, 15.114, 11.741], [3.375, 2.334, 11.694], [0.82, 6.594, 11.722], [1.931, 21.019, 13.561], [-0.624, 25.261, 13.541], [2.13, 12.493, 13.616], [-0.383, 16.763, 13.6], [2.381, 3.953, 13.566], [-0.183, 8.216, 13.604], [3.182, 19.559, 13.695], [0.636, 23.806, 13.662], [3.369, 11.023, 13.73], [0.86, 15.296, 13.726], [3.644, 2.499, 13.662], [1.07, 6.755, 13.7], [-0.395, 19.573, 14.012], [1.898, 23.823, 13.975], [-0.209, 11.031, 14.048], [2.12, 15.307, 14.046], [0.067, 2.512, 13.974], [2.329, 6.764, 14.015], [0.242, 18.465, 14.101], [2.547, 22.723, 14.038], [0.428, 9.924, 14.121], [2.752, 14.198, 14.136], [0.724, 1.416, 14.003], [2.98, 5.666, 14.053], [0.193, 20.686, 14.228], [2.476, 24.938, 14.209], [0.38, 12.143, 14.283], [2.711, 16.42, 14.266], [0.639, 3.624, 14.245], [2.907, 7.876, 14.283], [2.06, 18.168, 14.308], [-0.478, 22.417, 14.285], [2.249, 9.622, 14.376], [-0.262, 13.895, 14.351], [2.532, 1.1, 14.265], [-0.044, 5.35, 14.32], [5.119, 12.444, 17.131], [2.604, 10.936, 17.184], [5.282, 15.427, 17.176], [2.782, 13.929, 17.135], [5.467, 18.431, 17.148], [2.962, 16.942, 17.134], [0.82, 21.448, 17.133], [3.132, 19.934, 17.168], [1.015, 24.457, 17.165], [3.338, 22.948, 17.166], [1.243, 27.474, 17.183], [3.55, 25.97, 17.14], [1.46, 30.489, 17.142], [3.769, 28.988, 17.15], [1.671, 33.502, 17.136], [3.986, 31.992, 17.189], [4.184, 34.992, 17.133], [1.97, 12.498, 19.485], [4.304, 10.995, 19.479], [2.166, 15.496, 19.477], [4.48, 13.983, 19.479], [2.348, 18.491, 19.479], [4.672, 16.999, 19.485], [2.543, 21.506, 19.484], [4.87, 20.005, 19.478], [2.75, 24.523, 19.483], [5.066, 23.007, 19.479], [2.959, 27.532, 19.478], [5.266, 26.022, 19.486], [3.153, 30.534, 19.485], [0.637, 29.042, 19.486], [3.356, 33.553, 19.485], [0.847, 32.048, 19.48], [1.029, 35.038, 19.481], [3.661, 12.541, 21.803], [1.144, 11.038, 21.803], [3.858, 15.547, 21.803], [1.341, 14.044, 21.803], [4.055, 18.554, 21.803], [1.537, 17.051, 21.803], [4.251, 21.56, 21.803], [1.734, 20.057, 21.803], [4.448, 24.567, 21.803], [1.931, 23.064, 21.803], [4.645, 27.574, 21.803], [2.127, 26.07, 21.803], [4.841, 30.58, 21.803], [2.324, 29.077, 21.803], [5.038, 33.586, 21.803], [2.521, 32.083, 21.803], [2.717, 35.09, 21.803], [5.274, 12.541, 24.156], [2.757, 11.038, 24.156], [5.471, 15.547, 24.156], [2.953, 14.044, 24.156], [5.667, 18.554, 24.156], [3.15, 17.051, 24.156], [1.026, 21.56, 24.156], [3.347, 20.057, 24.156], [1.223, 24.567, 24.156], [3.543, 23.064, 24.156], [1.419, 27.573, 24.156], [3.74, 26.07, 24.156], [1.616, 30.58, 24.156], [3.937, 29.077, 24.156], [1.813, 33.586, 24.156], [4.133, 32.083, 24.156], [4.33, 35.09, 24.156]]}, "run_times": ["search of a film's placings with PET-MAD (212 atoms): 203 s on 16 vCPUs (AMD EPYC).", "r²SCAN+rVV10 relaxation of a slab, 5 runs (68 to 212 atoms): 73 to 1,005 s each on 16 vCPUs (AMD EPYC, Intel Xeon).", "r²SCAN+rVV10 levels of a slab (212 atoms): 112 s on 16 vCPUs (AMD EPYC)."]}